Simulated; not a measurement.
{"formula": "Sr2YRhO6", "space_group": "P2_1/c", "property": "magnetic moments under pressure", "method": {"name": "r²SCAN, from cells of slightly less and more volume with the shape and atoms relaxed, at 0 K", "program": "dft", "known_error": "In our tests of r²SCAN on three strongly magnetic metals, the net moment's fall with pressure was within 12% of the measured one in two of them, but three times too small in YFe₂, and in 29 crystals whose d ln m/d ln V was 1 or more, another meta-GGA found no magnetic order in half, and typically differed by a factor of two in the rest."}, "notes": ["The remaining notes are on the crystal's structure and ground state.", "Without a U, r²SCAN can turn an insulating oxide or halide with moments into a metal.", "r²SCAN can give a metal moments that are too large, or that the real one lacks, and can choose the wrong order."], "caution": "The crystal's structure or ground state is in some doubt; see the notes after the results.", "values": {"log_moment_slope_with_log_volume": 0.08, "hydrostatic_bulk_modulus_GPa": 148}, "structure": {"cell": {"a": 5.766, "b": 5.789, "c": 9.951, "beta": 124.95}, "sites": [["Sr", "4e", 0.2585, 0.0329, 0.7512], ["Y", "2a", 0, 0, 0], ["Rh", "2d", 0.5, 0, 0.5], ["O", "4e", 0.1967, 0.0145, 0.2661], ["O", "4e", 0.2684, 0.7011, 0.0361], ["O", "4e", 0.339, 0.23, 0.0376]], "relaxed_in": "r²SCAN", "starting_structure": "a calculated one from the Alexandria database"}, "ground_state": {"method": "r²SCAN", "program": "dft", "energy_above_hull_meV_per_atom": 0, "magnetic_order": "ferromagnetic"}, "notes_on_the_results": {"notes": ["With 2% less and more volume (steps of 0.02 in ln V), and the shape and atoms relaxed, in the same magnetic order, the pressure changes by +3.09 and −2.83 GPa, which is a bulk modulus of 148 GPa. Each 1% of volume changes a by 0.30%, b by 0.38% and c by 0.31%, and the angles too.", "The integral of the spin density's size, which is 0.21 μB per atom, changes by −0.15% when squeezed and by +0.15% when stretched, so d ln m/d ln V is 0.08. The net moment doesn't change.", "The remaining notes are on the crystal's structure and ground state.", "The ground state leaves out spin–orbit coupling, which is strong on Rh, and can change or remove the moments, and with them the order and any gap."]}, "run_times": {"this_property": ["r²SCAN relaxation in a fixed cell, 7 runs (20 atoms, 350 k-points, spin-polarised): from 59 s (3 steps) to 4.5 min (4 steps) on 16 vCPUs, summing to 17 min."]}}